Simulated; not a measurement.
{"formula": "Ba4RhNBr2", "space_group": "P2/m", "property": "effective masses", "method": {"name": "r²SCAN+rVV10 without spin–orbit coupling or phonons, as the bare bands' conductivity masses, averaged over each edge's carriers at 300 K", "program": "The DFT code and BoltzTraP2 26.3.1", "known_error": "We have no test on the edges of a gap that may lie between d levels, whose masses depend strongly on the functional."}, "notes": ["A carrier's mass is the harmonic mean over directions.", "The distance to the next band is the least at one k-point, among the states within 0.1 eV of the edge.", "Coordinates of k are in the reciprocal axes of the conventional cell."], "caution": "The crystal's structure or ground state is in some doubt; see the notes after the results.", "structure": {"cell": {"a": 7.443, "b": 4.293, "c": 8.235, "beta": 107.41}, "sites": [["Ba", "2m", 0.2786, 0, 0.8085], ["Ba", "2n", 0.2577, 0.5, 0.1966], ["Rh", "1a", 0, 0, 0], ["N", "1e", 0.5, 0.5, 0], ["Br", "1f", 0, 0.5, 0.5], ["Br", "1g", 0.5, 0, 0.5]], "relaxed_in": "r²SCAN+rVV10", "starting_structure": "a calculated one from the Alexandria database"}, "values": {"electron_mass_mₑ": 0.55, "electron_masses_by_direction_mₑ": {"at 2° from [101]": 0.35, "along b": 0.47, "at 8° from [10−1]": 2.2}, "electron_density_of_states_mass_mₑ": 0.67, "effective_density_of_conduction_states_at_300_K_per_cm3": 1.4e+19, "conduction_bottom_at": "zone-boundary point k = (0, 0, 0.5)", "distance_to_the_next_conduction_band_eV": 1.19, "hole_mass_mₑ": 1.2, "hole_masses_by_direction_mₑ": {"along b": 0.67, "at 2° from a": 1.7, "at 2° from the normal to the ab plane": 2.1}, "hole_density_of_states_mass_mₑ": 1.8, "effective_density_of_valence_states_at_300_K_per_cm3": 6e+19, "valence_top_at": "zone-boundary point k = (0, 0.5, 0.5)", "distance_to_the_next_valence_band_eV": 0.29}, "ground_state": {"method": "r²SCAN+rVV10", "program": "dft", "energy_above_hull_meV_per_atom": 10, "magnetic_order": "none"}, "notes_on_the_results": {"notes": ["The remaining notes are on the crystal's structure and ground state.", "In our tests on compounds of Rh, Ir, Pd, Pt or Au with oxygen or a halogen, so narrow a gap in r²SCAN+rVV10 was typically 45 to 65% narrower than HSE06's, which may itself be too wide."]}, "run_times": {"this_property": ["r²SCAN+rVV10 single point with band energies, 6 runs (8 atoms, 96 k-points): from 9 s (bands at 320 k-points) to 17 s (bands at 284 k-points) on 16 vCPUs, summing to 73 s.", "BoltzTraP2, band interpolation and Boltzmann transport (8 atoms, 3 bands, 683 irreducible k-points): 18 s on 4 vCPUs (AMD EPYC).", "Together these used 21 vCPU-minutes."]}}